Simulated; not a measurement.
{"formula": "Rb2PbNp2Se6", "space_group": "C2/m", "property": "magnetic ground state among collinear orders", "method": {"name": "r²SCAN+rVV10", "program": "dft", "known_error": "On compounds of Ce, Yb and the actinides in our tests, it told rightly whether a magnet has a net moment or is an antiferromagnet in 29 of 41, and gave moments to 30 of 43 that have no magnetic order."}, "notes": ["The moments are spins alone, and a site's is that within a sphere whose radius is about 0.4 of its atom's shortest bond.", "A label such as Se2 counts that element's sites, in the structure's order.", "The values with spin–orbit coupling rest on a further run, with no atom moved and the spins started along c. All the others leave it out. A small change in an actinide's spin doesn't show that the coupling matters little.", "A partly filled 5f shell has several states in r²SCAN, and a calculation can end in one that is up to 0.1 eV per atom above the lowest, with another gap and another ranking of the magnetic orders.", "The moments on neptunium are the spins alone, without the orbital moment, which opposes the spin and is usually as large or larger. The real moments on neptunium, and their order, may be quite different, or they may vanish.", "The fillings of the 5f orbitals in these states weren't compared, so some of the difference between them may not be a coupling of the spins.", "r²SCAN puts the filled 5f levels of neptunium too high and the empty ones too low, so the real gap may be much wider than r²SCAN's."], "caution": "Some of these results are doubtful; see the notes after them.", "structure": {"cell": {"a": 7.333, "b": 12.798, "c": 8.271, "beta": 105.87}, "sites": [["Rb", "4g", 0, 0.1573, 0], ["Pb", "2c", 0, 0, 0.5], ["Np", "4h", 0, 0.3341, 0.5], ["Se", "4i", 0.2986, 0, 0.3012], ["Se", "8j", 0.2383, 0.1794, 0.6962]], "relaxed_in": "r²SCAN+rVV10", "starting_structure": "a calculated one from the Alexandria database"}, "values": {"magnetic_order": "antiferromagnetic", "kind_of_order_is_decided_in_this_method": true, "net_moment_μB_per_formula_unit": 0.0, "site_moments_μB": {"Np": [3.06, -3.06], "Se2": [0.06, -0.06, 0.0]}, "with_spin_orbit": {"sizes_of_spin_moments_μB": {"Np": 2.89}}, "without_it_on_the_same_k_points": {"sizes_of_spin_moments_μB": {"Np": 3.06}}, "list_of_orders": [{"order": "the ground state's order (spins opposed in 2/3 of the Np–Np pairs at 4.23 Å, all at 7.28 Å and all at 8.32 Å)", "energy_meV_per_magnetic_atom": -111}, {"order": "spins opposed in all of the Np–Np pairs at 4.23 Å, none at 7.28 Å and all at 8.32 Å", "energy_meV_per_magnetic_atom": -39}, {"order": "spins opposed in none of the Np–Np pairs at 4.23 Å, none at 7.28 Å and all at 8.32 Å", "energy_meV_per_magnetic_atom": -0.1}, {"order": "parallel spins", "energy_meV_per_magnetic_atom": 0}]}, "ground_state": {"method": "r²SCAN+rVV10", "program": "dft", "energy_above_hull_meV_per_atom": 0}, "notes_on_the_results": {"notes": ["By their coarse meshes of k-points, the list's energies can be several meV off.", "Spins are opposed in 2/3 of the Np–Np pairs at 4.25 Å. The spins form (1 1 −1) layers 1.9 to 3.7 Å apart, two up and two down.", "This is the lowest state found from 12 collinear starts. The list's distances and energies, per Np, are from rougher runs with fewer k-points, on the structure relaxed from parallel spins. With the two compared states relaxed and with the full k-points, this state lies 114 meV per Np below parallel spins. The list leaves out further states, from +26 up. In the list, the states at −0.1 and 0 are metals.", "The ground state's band edges weren't searched for again with spin–orbit coupling, so its gap with that may be too wide."]}}